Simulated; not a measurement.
{"formula": "La2Ce2O5Se2", "space_group": "I4/mmm", "property": "relaxed structure and formation energy", "method": {"name": "r²SCAN", "program": "dft", "known_error": "On oxides and halides in our tests, it missed measured formation enthalpies by 0.07 eV per atom and volumes by 1% on average. Its competing phases and elements may have used any of our builds. Put on one zero, their energies agreed within 0.13 meV per atom in nine of ten, but about one magnetic run in fifty ended in another state."}, "notes": ["A learned potential took the relaxation's first steps, and DFT finished it. No distortion of lower symmetry was looked for, except any that an order of spins or orbitals brings, so the crystal may be unstable against one.", "The hull is built from a list of measured and predicted phases of these elements, in the same method. Most of those were relaxed by a learned potential and then loosely by DFT, which in a few left the potential's cell as it was.", "A label such as O1 counts that element's sites, in the structure's order.", "The formation energy is relative to double hcp La, fcc Ce, O₂ molecules and trigonal Se.", "Our list of phases has no other structure of this formula, so none was compared."], "values": {"formation_energy_eV_per_atom": -3.258, "energy_above_hull_meV_per_atom": 87, "cohesive_energy_eV_per_atom": 6.45, "band_gap_eV": 0.87, "gap_is_direct": true, "least_direct_gap_eV": 0.87, "density_g_per_cm3": 5.74, "volume_Å3_per_atom": 20.94, "magnetic_order": "none", "dimensions_of_bonding": 3, "is_polar": false, "nearest_neighbours_Å": {"Ce–O": 2.11, "La–O": 2.62, "La–Se": 3.14}, "neighbours": {"La": "4 O at 2.62 Å and 5 Se (4 at 3.14 and 1 at 3.17 Å)", "Ce": "5 O (1 at 2.11 and 4 at 2.23 Å) and 1 Se at 3.20 Å [CeO₅Se octahedron, uneven bonds, angles 71 to 109°]", "O1": "2 Ce at 2.11 Å (180° apart)", "O2": "2 Ce at 2.23 Å (143° apart) and 2 La at 2.62 Å", "Se": "5 La (4 at 3.14 and 1 at 3.17 Å) and 1 Ce at 3.20 Å"}, "shortest_distances_of_other_pairs_Å": {"La–Ce": 3.75}, "lowest_mixture_of_other_formulas": [{"formula": "CeO2", "space_group": "Fm-3m", "share_of_atoms": 0.273, "formation_energy_eV_per_atom": -3.718, "structure_is_from": "the Materials Project"}, {"formula": "Ce4O4Se3", "space_group": "Pbam", "share_of_atoms": 0.25, "formation_energy_eV_per_atom": -3.111, "structure_is_by_analogy": true}, {"formula": "La4O4Se3", "space_group": "Amm2", "share_of_atoms": 0.25, "formation_energy_eV_per_atom": -3.128, "structure_is_from": "the Materials Project"}, {"formula": "La2O2Se", "space_group": "P-3m1", "share_of_atoms": 0.227, "formation_energy_eV_per_atom": -3.395, "structure_is_from": "the Materials Project"}], "energy_above_that_mixture_meV_per_atom": 87}, "structure": {"cell": {"a": 4.233, "c": 25.703}, "sites": [["La", "4e", 0, 0, 0.3298], ["Ce", "4e", 0, 0, 0.0821], ["O", "2a", 0, 0, 0], ["O", "8g", 0, 0.5, 0.1098], ["Se", "4e", 0, 0, 0.2065]], "relaxed_in": "r²SCAN", "before_relaxation": {"source": "a calculated one from the Alexandria database", "space_group": "I4/mmm", "cell": {"a": 4.251, "c": 25.724}, "sites": [["La", "4e", 0, 0, 0.3299], ["Ce", "4e", 0, 0, 0.0824], ["O", "2a", 0, 0, 0], ["O", "8g", 0, 0.5, 0.1103], ["Se", "4e", 0, 0, 0.2069]]}}, "notes_on_the_results": {"notes": ["Through its 4 O and 5 Se, La shares faces with 4 La and 4 Ce, edges with 4 La, and corners with 4 La and 1 Ce. Through its 5 O and 1 Se, Ce shares faces with 4 La, and corners with 1 La and 5 Ce (Ce–O–Ce 143 to 180°).", "The Ce₄O₄Se₃ in the mixture lies 59 meV per atom below a measured form, which is in space group Amm2 (COD 4305044).", "No moments survive from a start with parallel spins.", "The band gap is direct, at Γ.", "At its size, the gap in r²SCAN is typically 20 to 40% too narrow, by our tests, and can be under half the real one."]}, "run_times": {"relaxation_and_ground_state": ["The learned potential PET-MAD, first guess at the structure, which DFT may not use (11 atoms): 10 s on 4 vCPUs (AMD EPYC).", "r²SCAN single point, 3 runs (11 atoms): from 19 s (49 k-points, spin-polarised) to 25 s (243 k-points) on 4 vCPUs (Intel Xeon), summing to 68 s.", "r²SCAN relaxation (11 atoms, 100 k-points, 5 steps): 32 s on 4 vCPUs (Intel Xeon).", "r²SCAN single point with band energies (11 atoms, 128 k-points, bands at 91 k-points): 8 s on 16 vCPUs (Intel Xeon).", "r²SCAN single point with band energies (11 atoms, 128 k-points, bands at 17 k-points): 18 s on 4 vCPUs (Intel Xeon).", "Together these used 11 vCPU-minutes."]}}